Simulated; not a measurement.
{"property": "capture of carriers at a defect's level", "host": "wurtzite GaN", "formula": "GaN", "space_group": "P6_3mc", "defect": "Cd on a site of Ga next to a vacancy of Ga", "symbol": "Cd_Ga–v_Ga", "level": "(+2/+1)", "series": ["Capture at the levels of Cd_Ga–v_Ga in wurtzite GaN", "Capture at the (+2/+1) level of Cd_Ga in wurtzite GaN, alone and with a neighbouring defect", "Capture at the (+2/+1) level of v_Ga in wurtzite GaN, alone and with a neighbouring defect"], "method": "Every value is calculated by DFT, and not measured, in our plane-wave PAW DFT code. Each is under its method's name: the screened hybrid HSE06; DD-r²SCAN, which is r²SCAN with a share of 1/ε∞ = 0.184 of unscreened exact exchange; the middle-range hybrid HISS; or plain r²SCAN, whose gap is too narrow. The cell has 156 sites, on r²SCAN's lattice, with one mean-value k-point and smooth cutoffs centred on 480 eV (HSE06 and HISS) and 510 eV (DD-r²SCAN and r²SCAN). Each charge's start came from a search of many sites, shapes and spins in r²SCAN and HSE06, on an earlier build. HSE06 relaxed those starts. To find two states that a downhill path joins, one charge's structure is then given the other charge and relaxed. Each method relaxed both states at those spins, and followed each along the line through the minima, with closed shells kept unpolarised. Lower electronic states were searched for at both minima's structures, and not at the other points. The points take a looser SCF tolerance than the default, which moved a test's energy by under 0.2 meV. Where the carrier leaves its orbital on the defect, the difference of the two curves is extended as a straight line. Levels have Kumagai and Oba's correction (Phys. Rev. B 89, 195205), and count from that method's own band edges. The ions beyond the cell are added, as a second vibration that a point charge displaces, to the relaxation energies, Huang–Rhys factors, light, barriers and cross-sections. Cross-sections follow Alkauskas, Yan and Van de Walle (Phys. Rev. B 90, 075202), on each method's anharmonic curves. All take HSE06's electron–phonon coupling with the bands within 26 meV of the edge, uncorrected for the cell's charge, and a point charge's Sommerfeld factor at HSE06's harmonic mean mass. That analysis is by our own code. There is no spin–orbit coupling, dispersion term, vibrational entropy or narrowing of the gap by vibrations.", "lab_check": {"result": "This kind missed most of the marks that were set before it was compared with measurements. Only its levels passed. The figures are HSE06's, mostly for Si, Ge and GaN, and no gate oxide or silicon nitride was checked.", "levels": "Passed in HSE06 and DD-r²SCAN, and missed in the other two. 55 of 57 were found, and missed by 0.13 eV on average (10% of the gap), and by up to 0.67. DD-r²SCAN's missed by 0.13, HISS's by 0.18 and r²SCAN's by 0.28. Differences within a host missed by 0.14 eV, which is 90% of their mean size, though those over 0.2 eV had the right sign in 93% of pairs. The only three in oxides (Ga₂O₃ and ZnO) were all about 0.4 eV too shallow (34 to 71% of their depth). HSE06's gaps of GaN and AlN are 8% too narrow, and the other hybrids' 5 to 16% too wide. Oxides' gaps may be further off.", "relaxation_energies": "Missed. 20 were too large by 0.17 eV on average (53% of the measured mean), as an offset and not a factor, and the other hybrids' were larger still. In GaN about 0.07 eV of that comes from how the measured ones are defined. Changes within a host were good to 28%, and those over 0.1 eV had the right sign in 96% of pairs. Ten phonon energies were 37% too low, largely as they leave out the ions beyond the cell.", "light": "Missed. All 16 energies were too low, by 0.45 eV on average (17%; DD-r²SCAN's missed by 12% and HISS's by 11%) and by up to 1.3 in ZnO, though changes over 0.2 eV within a host all had the right sign. Ten widths in GaN were within 11% on average, but their order was unreliable.", "cross_sections": "Missed badly. 30 of 44 got a value. The 16 that release under three times their relaxation energy were off by a median factor of 10, and by up to 10⁵. The other 14 were off by a median factor of about 6,000, and by up to 10¹⁰ or more, nearly all too low, as were all 7 at attractive centres.", "barriers": "Missed. The cross-sections' own had a value for only 11, which missed by 0.02 eV on average, or as much as their size. Of the 16 classical barriers on the curves, 8 were under 0.1 eV, and the rest were 0.12 to 2.3 eV. So a high barrier or a small cross-section here doesn't show that the real capture is slow."}, "known_error": "A random sample, of 69 levels of 25 defects, was repeated in HSE06 in a cell about twice as large, at one k-point. In gaps over 2 eV the levels moved by 0.3% of the gap on average, the relaxation energies by 1.5% of their mean and the barriers by 5% of theirs. In narrower gaps those were 1.3%, 7% and 27%, the last mostly in a few cases. Cross-sections typically moved under twofold, but at worst by over 10⁵ (in Ge). By the later, fuller set of those repeats, about one in nine distances between the minima, and one in seven Huang–Rhys factors, moved by 10% or more. Searching 26 crossings in all coordinates changed their barriers by about 20% of their mean, and lowered 5 by over 0.1 eV. In a small cell, VASP's HSE06 repeated 172 sums of the two relaxation energies to 0.3% of their mean in the wider gaps, and to 0.5% in the narrower. In one more it ended in another electronic state, and was 55% higher. A barrier that rests on an extended curve is rough. Searching 61 defects again, with three times the random moves, found a lower state at 7 of their 183 stable charges (4%).", "definitions": "Q is the mass-weighted distance along the straight line from the higher charge's minimum (x = 0) to the lower's (x = 1). A charge's relaxation energy is its energy at the other's structure above its own minimum. Its phonon energy is from the cell's curvature along Q about that minimum, and its Huang–Rhys factor counts the phonons in its relaxation. A barrier on the curves is the least classical energy at which the two states meet, with the carrier at its band's edge. Tunnelling or a crossing off the line can make a real activation energy far lower, and a repulsive centre's field adds to it. Marcus's is (released − λ)²/4λ, for the mean relaxation energy λ, where the two are within twofold. A capture is inverted if it releases more than the final charge's relaxation energy. Light's energies are vertical ones, between the level and that band's edge. They're given where they lie in the gap and both charges keep the carrier on the defect, and don't show that it glows. A width is at half height, for a Gaussian. It takes one vibration along the line for all those in the cell, and so is narrower than they would give wherever soft and stiff ones both take part. A cross-section is for direct capture by many phonons alone, into one final structure, and is the coefficient over √(3kT/m), with the density-of-states mass. It leaves out capture through excited or hydrogen-like states, other vibrations, Auger capture and light, so a real one can be far larger. The carrier is taken to be in its band, though many oxides trap holes by themselves. A host's atom between the sites, with an empty site beside it, has sometimes just swung aside by about 1 Å, with its bonds whole. A small v is a vacancy.", "notes_with_values_in_HSE06_unless_they_name_another_method": ["Some of these results are doubtful; see the notes after them."], "band_gap_eV": {"HSE06": 3.21, "DD-r²SCAN": 3.69, "HISS": 4.06, "r²SCAN": 2.36}, "level_above_valence_band_eV": {"HSE06": 0.51, "DD-r²SCAN": 0.81, "HISS": 0.99, "r²SCAN": -0.03}, "distance_between_the_minima_u½Å": {"HSE06": 2.06, "DD-r²SCAN": 2.05, "HISS": 2.02, "r²SCAN": 1.83}, "longest_move_of_an_atom_Å": {"HSE06": 0.21, "DD-r²SCAN": 0.2, "HISS": 0.18, "r²SCAN": 0.2}, "part_of_each_relaxation_energy_from_ions_beyond_the_cell_eV": 0.14, "states": [{"charge": 2, "net_spin_μB": 2, "structure_in_HSE06": "One N lies between the sites, with 1 N at 1.24 Å and 2 Ga at 2.12 Å. One N lies between the sites, with 1 N at 1.24 Å and 2 Ga at 2.10 to 2.11 Å. One Cd lies on a 4-fold site of Ga, with 3 N at 2.13 Å. A 4-fold site of Ga is empty, 1.67 Å from the N, 1.66 Å from the N and 3.20 Å from the Cd. A 4-fold site of N is empty, 1.05 Å from the N, 2.24 Å from the N and 1.99 Å from the Cd. A 4-fold site of N is empty, 2.26 Å from the N, 1.07 Å from the N and 4.94 Å from the Cd.", "relaxation_is_a_rough_one_from_an_extended_curve_in": "r²SCAN", "relaxation_energy_eV": {"HSE06": 0.68, "DD-r²SCAN": 0.7, "HISS": 0.76, "r²SCAN": 0.48}, "phonon_energy_meV": {"HSE06": 33, "DD-r²SCAN": 34, "HISS": 35, "r²SCAN": 31}, "Huang_Rhys_factor": {"HSE06": 18.0, "DD-r²SCAN": 18.0, "HISS": 19.0, "r²SCAN": 12.0}}, {"charge": 1, "net_spin_μB": 1, "structure_in_HSE06": "One N lies between the sites, with 1 N at 1.23 Å and 2 Ga at 2.10 to 2.11 Å. One N lies between the sites, with 1 N at 1.23 Å and 2 Ga at 2.09 to 2.10 Å. One Cd lies on a 4-fold site of Ga, with 3 N at 2.13 to 2.15 Å. A 4-fold site of Ga is empty, 1.70 Å from the N, 1.69 Å from the N and 3.17 Å from the Cd. A 4-fold site of N is empty, 1.07 Å from the N, 2.24 Å from the N and 1.97 Å from the Cd. A 4-fold site of N is empty, 2.27 Å from the N, 1.09 Å from the N and 4.91 Å from the Cd.", "relaxation_energy_eV": {"HSE06": 0.62, "DD-r²SCAN": 0.68, "HISS": 0.77, "r²SCAN": 0.44}, "phonon_energy_meV": {"HSE06": 33, "DD-r²SCAN": 34, "HISS": 36, "r²SCAN": 29}, "Huang_Rhys_factor": {"HSE06": 16.0, "DD-r²SCAN": 18.0, "HISS": 19.0, "r²SCAN": 12.0}}], "electron_capture": {"reaction": "Cd_Ga–v_Ga(+2) + e⁻ → Cd_Ga–v_Ga(+1)", "centre": "attractive", "energy_released_eV": {"HSE06": 2.7, "DD-r²SCAN": 2.88, "HISS": 3.07, "r²SCAN": 2.39}, "barrier_rests_on_an_extended_curve_in": "HSE06, DD-r²SCAN, HISS and r²SCAN", "barrier_on_the_curves_eV": {"HSE06": "1.6 to over 2.5, by where the extension begins", "r²SCAN": "over 2.5"}, "Marcus's_barrier_eV": {"HSE06": 1.63, "DD-r²SCAN": 1.72, "HISS": 1.74, "r²SCAN": 2.0}, "emitted_light_eV": {"HSE06": 2.08, "DD-r²SCAN": 2.19, "HISS": 2.3, "r²SCAN": 1.95}, "its_width_at_0_K_eV": {"DD-r²SCAN": 0.39, "HISS": 0.44, "r²SCAN": 0.33}, "absorbed_light_that_frees_the_carrier_eV": {"DD-r²SCAN": 3.58, "HISS": 3.83}, "doubts_on_the_cross_section": "An attractive centre often captures much faster through its hydrogen-like states.", "direct_multiphonon_cross_section_at_300_K_cm²": {"DD-r²SCAN": "under 1e-24", "HISS": "under 1e-24", "r²SCAN": "under 1e-24"}, "in_HSE06": {"coupling_eV_per_u½Å": 0.0073, "coupling_taken_at": "Cd_Ga–v_Ga(+1)", "Sommerfeld_factor_at_300_K": 15.0}}, "hole_capture": {"reaction": "Cd_Ga–v_Ga(+1) + h⁺ → Cd_Ga–v_Ga(+2)", "centre": "repulsive", "energy_released_eV": {"HSE06": 0.51, "DD-r²SCAN": 0.81, "HISS": 0.99, "r²SCAN": -0.03}, "barrier_rests_on_an_extended_curve_in": "DD-r²SCAN", "barrier_on_the_curves_eV": {"HSE06": 0.01, "DD-r²SCAN": 0.0, "HISS": 0.02}, "Marcus's_barrier_eV": {"HSE06": 0.01, "DD-r²SCAN": 0.01, "HISS": 0.02, "r²SCAN": 0.13}, "emitted_light_eV": {"DD-r²SCAN": 0.11, "HISS": 0.23}, "absorbed_light_that_frees_the_carrier_eV": {"HSE06": 1.13, "DD-r²SCAN": 1.5, "HISS": 1.76, "r²SCAN": 0.42}, "doubts_on_the_cross_section": "The coupling was taken at a minimum beyond the stretch over which the curves follow one orbital, so it may be another orbital's.", "direct_multiphonon_cross_section_at_300_K_cm²": {"HSE06": 2.1e-18, "DD-r²SCAN": 3.2e-18, "HISS": 2.2e-18, "r²SCAN": 7.2e-21}, "its_range_among_the_hybrids_in_decades": 0.2, "in_HSE06": {"coupling_eV_per_u½Å": 0.0066, "coupling_taken_at": "Cd_Ga–v_Ga(+2)", "Sommerfeld_factor_at_300_K": 0.0056, "coefficient_at_300_K_cm³_per_s": 2.1e-11, "cross_section_cm²": {"150 K": 5e-19, "450 K": 3.7e-18}, "its_activation_energy_near_300_K_eV": 0.04}}, "agreement_between_methods": {"the_level_lies": {"in the gap's lower half": "HSE06, DD-r²SCAN and HISS", "outside the gap": "r²SCAN"}, "the_lower_barrier_on_the_curves_is": {"the hole's": "DD-r²SCAN, HISS and r²SCAN"}, "the_electron's_capture_is": {"inverted": "HSE06, DD-r²SCAN, HISS and r²SCAN"}, "the_hole's_capture_is": {"not inverted": "HSE06 and r²SCAN", "inverted": "DD-r²SCAN and HISS"}, "range_of_λ_among_the_hybrids_as_percent_of_its_mean": 16}, "atoms_in_HSE06": {"orbital_that_takes_the_carrier": "By Löwdin's projections at x = 0.5 and one k-point, which can make like atoms differ, it has 67% on N6 (mostly p) and 5% on N7 (mostly p), and 9% on the half of the atoms that is furthest from the defect.", "bonds_and_near_distances_that_change_most_Å_from_+2_to_+1": ["N7–N6 3.643 → 3.465", "N1–N6 3.426 → 3.263", "N6–N2 3.415 → 3.254", "Ga7–N6 1.937 → 1.872", "N6–Ga8 1.939 → 1.879", "N6–Ga6 1.924 → 1.865", "Ga8–N9 1.941 → 1.980", "Ga6–N8 1.943 → 1.981", "Ga8–N12 1.936 → 1.973"], "shortest_distances_between_a_vacancy's_neighbours_Å": ["N–N 1.24 → 1.23 (3.18 in the perfect crystal)", "N–N 3.42 → 3.25 (3.18 in the perfect crystal)", "N–N 3.43 → 3.26 (3.18 in the perfect crystal)", "N–N 3.42 → 3.44 (3.18 in the perfect crystal)", "N–N 3.42 → 3.44 (3.18 in the perfect crystal)", "N–N 3.64 → 3.46 (3.18 in the perfect crystal)"], "columns": "atom | place at x = 0, in Å from the defect's middle | move to x = 1, in Å | moments at x = 0 and 1, in μB | Bader charges likewise", "nearest_atoms": ["N1 | -0.51 0.19 -0.39 | -0.02 0.01 -0.03 | 0.01 0.00 | -0.60 -0.59", "N2 | 0.11 1.26 -0.39 | -0.02 0.01 -0.02 | 0.01 0.00 | -0.60 -0.59", "Cd1 | -0.67 -2.69 0.53 | 0.01 0.03 0.02 | 0.00 0.00 | 1.01 1.01", "Ga1 | 0.88 1.85 -2.25 | -0.01 0.00 0.00 | 0.00 0.00 | 1.66 1.66", "Ga2 | -0.89 2.86 0.56 | 0.01 -0.01 0.01 | 0.00 0.00 | 1.65 1.65", "Ga3 | -0.63 -0.78 -2.27 | 0.00 0.00 0.00 | 0.00 0.00 | 1.65 1.65", "Ga4 | -2.40 0.25 0.57 | 0.01 0.00 0.01 | 0.00 0.00 | 1.65 1.64", "N3 | 1.07 -3.65 -0.21 | 0.00 0.00 0.00 | 0.00 0.00 | -1.63 -1.64", "N4 | -0.70 -2.63 2.66 | 0.00 0.00 0.02 | 0.00 0.00 | -1.63 -1.63", "N5 | -2.45 -3.62 -0.20 | 0.01 0.01 0.01 | 0.00 0.00 | -1.63 -1.63", "N6 | 0.89 0.11 2.73 | 0.00 -0.01 -0.21 | 0.76 0.04 | -1.22 -1.65", "N7 | 2.71 -0.94 -0.24 | 0.00 0.00 0.00 | 0.77 0.75 | -1.21 -1.22", "Ga5 | 2.81 3.04 0.64 | -0.01 -0.01 0.01 | 0.00 0.00 | 1.61 1.60", "N8 | 2.48 2.87 2.47 | 0.00 0.00 0.01 | 0.00 0.00 | -1.66 -1.66", "N9 | -2.30 0.12 2.47 | 0.00 0.00 0.00 | 0.00 0.00 | -1.67 -1.67", "Ga6 | 0.88 2.00 3.12 | 0.00 -0.12 -0.04 | 0.03 0.00 | 1.71 1.69", "Ga7 | 2.52 -0.85 3.12 | -0.09 0.05 -0.03 | 0.03 0.00 | 1.70 1.69", "Ga8 | -0.75 -0.82 3.18 | 0.10 0.05 -0.04 | 0.03 0.00 | 1.70 1.69", "N10 | 0.89 1.95 5.06 | 0.00 0.00 0.00 | 0.04 0.00 | -1.67 -1.69", "N11 | 2.47 -0.82 5.07 | 0.01 -0.01 0.00 | 0.04 0.00 | -1.67 -1.69", "N12 | -0.72 -0.80 5.12 | 0.00 0.00 -0.01 | 0.03 0.00 | -1.68 -1.69"]}, "curves_in_HSE06": {"columns": "x | Q in u½Å | the cell's energy in eV above its own minimum, of Cd_Ga–v_Ga(+2) | of Cd_Ga–v_Ga(+1). Brackets mark a point that the curve leaves out, as one charge's electrons are changing their state there or before it, and a dash one that wasn't obtained.", "points": ["-2.17 | -4.48 | 2.592 | –", "-1.59 | -3.27 | 1.396 | –", "-1.04 | -2.14 | 0.600 | –", "-0.51 | -1.04 | 0.142 | (0.794)", "0.00 | 0.00 | 0.000 | (0.479)", "0.25 | 0.52 | 0.034 | 0.291", "0.50 | 1.03 | 0.136 | 0.133", "0.75 | 1.55 | 0.304 | 0.034", "1.00 | 2.06 | 0.532 | 0.000", "1.51 | 3.11 | (0.999) | 0.144", "2.04 | 4.21 | – | 0.601", "2.59 | 5.34 | – | 1.398", "3.17 | 6.53 | – | 2.598"]}, "host_crystal": {"primitive_cell_Å": ["3.1839 0.0000 0.0000", "-1.5920 2.7574 0.0000", "0.0000 0.0000 5.1846"], "supercell_matrix": [[3, -1, 1], [-2, -3, 2], [1, -2, -2]], "nearest_image_Å": 12.6, "means_over_directions_in_r²SCAN": {"optical_permittivity": 5.43, "static_permittivity": 9.95, "mean_longitudinal_optical_phonon_meV": 91}, "masses_of_one_band_and_valley_in_HSE06": {"electron": {"density_of_states": 0.2, "harmonic_mean": 0.2}, "hole": {"density_of_states": 1.4, "harmonic_mean": 0.51}}}, "notes_on_the_results": {"notes_with_values_in_HSE06_unless_they_name_another_method": ["The search for starts, in HSE06 or r²SCAN, met a state well under its own lowest Cd_Ga–v_Ga(+2), at this charge or another, in which the host had rearranged further or another defect had formed. That state wasn't taken as a start.", "The search for starts, in HSE06 or r²SCAN, met a state well under its own lowest Cd_Ga–v_Ga(+1), at this charge or another, in which the host had rearranged further or another defect had formed. That state wasn't taken as a start.", "In HSE06 the range of the electron's barrier includes an extension from a point at which two orbitals seem to mix, which tends to be too high.", "In HSE06 the carrier changes its orbital on the defect between the minima. The curves keep to one orbital, so barriers beyond that change are less sure.", "In r²SCAN the level lies outside the gap, so one of the two charges would give up its carrier to a band."]}, "run_times": ["HSE06 relaxation and search for lower electronic states in our DFT code, 3 runs (155 atoms): 23 to 33 s each on one H100.", "HSE06 in our DFT code: both charges' relaxations, the points of both curves, and the searches for lower electronic states (155 atoms): 203 s on one H100.", "HSE06 relaxation of the perfect supercell, and band edges in the primitive cell, in our DFT code (156 atoms): 19 s on one H200.", "HSE06 electron–phonon couplings with the band edges in our DFT code (155 atoms): 163 s on one H100.", "DD-r²SCAN in our DFT code: both charges' relaxations, the points of both curves, and the searches for lower electronic states (155 atoms): 253 s on one H100.", "DD-r²SCAN relaxation of the perfect supercell, and band edges in the primitive cell, in our DFT code (156 atoms): 17 s on one H200.", "HISS in our DFT code: both charges' relaxations, the points of both curves, and the searches for lower electronic states (155 atoms): 236 s on one H100.", "HISS relaxation of the perfect supercell, and band edges in the primitive cell, in our DFT code (156 atoms): 28 s on one H200.", "r²SCAN in our DFT code: both charges' relaxations, the points of both curves, and the searches for lower electronic states (155 atoms): 991 s on 32 vCPUs (Intel Xeon 6975P-C).", "r²SCAN relaxation of the perfect supercell, and band edges in the primitive cell, in our DFT code (156 atoms): 12 s on one H200."]}